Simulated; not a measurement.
{"formula": "MgFeVO4", "space_group": "P4_1", "property": "band gap", "method": {"name": "HSE06, without phonons or spin–orbit coupling", "program": "dft", "known_error": "In our tests on 44 magnetic insulators of 3d metals, HSE06 missed the measured gap, mostly an edge of absorption, by 0.7 eV on average, and was usually too wide."}, "notes": ["The least direct gap is taken within one spin.", "HSE06's band edges were sought on its k-mesh, at points where the ground state's bands lie at or near their edges, and where its own levels pointed to a narrower gap. So a place that symmetry doesn't fix is usually taken from those bands, and is only rough.", "HSE06 can hold up moments and open a false gap in a compound that is really a metal, as many with one d electron or a mixed valence are.", "Coordinates of k are in the reciprocal axes of the conventional cell.", "The remaining notes are on the crystal's structure and ground state.", "r²SCAN+U can choose the wrong magnetic order, or give one to a crystal that really has none.", "With a U, an order of the d orbitals can distort a crystal far more than it really does."], "structure": {"cell": {"a": 5.987, "c": 8.391}, "sites": [["Mg", "4a", 0.2466, 0.2501, 0], ["Fe", "4a", 0.0015, 0.2514, 0.6219], ["V", "4a", 0.2524, 0.4994, 0.3768], ["O", "4a", 0.0195, 0.2477, 0.3835], ["O", "4a", 0.0251, 0.7441, 0.3667], ["O", "4a", 0.247, 0.486, 0.6134], ["O", "4a", 0.2557, 0.5201, 0.1361]], "relaxed_in": "r²SCAN+U (U = 2.5 eV on Fe and 1 eV on V)", "starting_structure": "a calculated one from the Open Quantum Materials Database"}, "values": {"band_gap_eV": 1.96, "gap_type": "indirect", "valence_top_at": "near k = (0.5, 0.5, 0.29)", "conduction_bottom_at": "X", "least_direct_gap_eV": 2.03, "least_direct_gap_at": "X", "sizes_of_the_largest_moments_within_atomic_spheres_μB": {"Fe": 4.02, "V": 1.51, "O": 0.2}}, "ground_state": {"method": "r²SCAN+U", "program": "dft", "energy_above_hull_meV_per_atom": 15, "band_gap_eV": 0.91, "magnetic_order": "ferrimagnetic"}, "notes_on_the_results": {"notes": ["Both edges belong to the minority spin.", "The remaining notes are on the crystal's structure and ground state.", "The crystal's structure is within 0.1 Å of space group P4_122.", "The crystal's relaxation began in space group P4_122 with 28 atoms in the primitive cell, and didn't keep that symmetry."]}, "run_times": {"this_property": ["HSE06 single point with band energies (28 atoms, 32 k-points, bands at 1 k-point, spin-polarised): 92 s on 16 vCPUs (AMD EPYC)."]}}